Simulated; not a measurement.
{"formula": "BaIrGeBi", "space_group": "P4/nmm", "property": "orbital make-up of the electronic states", "method": {"name": "r²SCAN+rVV10, with Löwdin's projections of the states", "program": "our DFT code", "known_error": "In our tests on 61 crystals, our DFT code and VASP agreed within 0.05 eV on a centre and 1 point on a share nine times in ten, but another choice of orbitals often changes a share by 10 to 60% of itself, and typically moves a centre by 0.1 eV, or by 0.3 for an early metal's d and 0.7 for a metal's p."}, "notes": ["Our DFT code projects the states on free atoms' orbitals, made orthogonal by Löwdin's method, and our own script averages over energy, so counts and shares are approximate.", "A shell's centre is the mean energy of the middle 80% of its filled states, over all its element's atoms, and its marks are the means around their 10% and 90% points. Its count includes its share of the bonds, so a formally empty shell has one too.", "Energies are from the Fermi level, and states are counted down to −12 eV, or −17 for Ba 5p, Ge 4s, Ge 4p, Bi 6s and Bi 6p. A shell may have gaps between its marks, so its centre is a mean and needn't be a level. Weight in a distant band can pull a mark far out, and the centre too.", "Densities of states are of both spins, and are converged to about 5%, except beside narrow peaks and in dips. Those at the Fermi level are averaged over about 0.1 eV, so beside a steep edge they take in its tail.", "The rest of the states lies in shells that aren't named, such as most elements' outer s, or in no orbital, as between the atoms. Most metals' empty p shells aren't projected on, so their neighbours' counts and shares take in part of that weight.", "The empty d shell of Ba is projected on for the shares, and not for the counts.", "The d shell of Ba is wide enough to take in part of the neighbours' states, so its weight at the Fermi level can be too high.", "These states are calculated without spin–orbit coupling, which would split Ba 5p, Bi 6p and Ir 5d."], "structure": {"origin_choice": 2, "cell": {"a": 4.318, "c": 11.745}, "sites": [["Ba", "2c", 0.25, 0.25, 0.2424], ["Ir", "2a", 0.75, 0.25, 0], ["Ge", "2c", 0.25, 0.25, 0.8948], ["Bi", "2b", 0.75, 0.25, 0.5]], "relaxed_in": "r²SCAN+rVV10", "starting_structure": "a calculated one from the Alexandria database"}, "values": {"filled_shells": {"Ba 5p": {"electrons_per_atom": 6.0, "centre_eV": -13.8, "lower_mark_eV": -14.0, "upper_mark_eV": -13.1}, "Ir 5d": {"electrons_per_atom": 8.2, "centre_eV": -3.04, "lower_mark_eV": -5.3, "upper_mark_eV": -1.4}, "Ge 4s": {"electrons_per_atom": 1.6, "centre_eV": -8.89, "lower_mark_eV": -10.5, "upper_mark_eV": -2.7}, "Ge 4p": {"electrons_per_atom": 3.1, "centre_eV": -3.42, "lower_mark_eV": -6.2, "upper_mark_eV": -1.0}, "Bi 6s": {"electrons_per_atom": 1.8, "centre_eV": -10.7, "lower_mark_eV": -12.9, "upper_mark_eV": -6.2}, "Bi 6p": {"electrons_per_atom": 3.6, "centre_eV": -2.37, "lower_mark_eV": -7.1, "upper_mark_eV": -0.6}}, "states_at_the_fermi_level_per_eV_per_atom": 0.3, "mean_states_per_eV_per_atom_in_ranges_from_the_fermi_level": {"−1.5 to 0 eV": 0.52, "−0.3 to 0 eV": 0.31, "0 to 0.3 eV": 0.31, "0 to 1.5 eV": 0.51}, "shares_at_the_fermi_level_percent": {"Bi 6p": 37, "Ba 5d": 29, "Ge 4p": 14, "Ir 5d": 12, "Bi 6s": 2, "the rest": 5}, "states_at_the_fermi_level_per_eV_per_atom_of_its_element": {"Ba 5d": 0.35, "Ir 5d": 0.15, "Ge 4s": 0.004, "Ge 4p": 0.16, "Bi 6s": 0.029, "Bi 6p": 0.45}}, "ground_state": {"method": "r²SCAN+rVV10", "program": "our DFT code", "energy_above_hull_meV_per_atom": 92, "magnetic_order": "none"}, "notes_on_the_results": {"notes": ["Within 1.5 eV of the Fermi level the density of states, per eV and atom and averaged over about 0.1 eV, is highest (0.97) at the lower end of that range. Within 1.5 eV of the Fermi level it is lowest (0.28) at +0.25 eV."]}, "run_times": {"this_property": ["Our DFT code, r²SCAN+rVV10 single point with density of states, 2 runs (8 atoms, 192 k-points, 1,350-point k-mesh for the density of states): 14 to 15 s each on 16 vCPUs (AMD EPYC).", "Of these, the runs added for the analysis of the shells (methods run: r²SCAN+rVV10) used 3.7 vCPU-minutes.", "Of these, the runs added for the analysis of the Fermi level (methods run: r²SCAN+rVV10) used 4.0 vCPU-minutes.", "A calculation may also rest on runs that weren't added for it."]}}